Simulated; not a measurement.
{"formula": "C11H10N4O3S2", "space_group": "P-1", "property": "relaxed structure and formation energy", "method": {"name": "r²SCAN+rVV10", "program": "dft", "known_error": "On molecular and organic crystals with hydrogen in our tests, none with a Hubbard U, it put 14 formation energies 0.1 eV per atom below their measured enthalpies, and made volumes 5% too small, on average. Its competing phases and elements may have used any of our builds. Put on one zero, their energies agreed within 0.13 meV per atom in nine of ten, but about one magnetic run in fifty ended in another state."}, "notes": ["The hull is built from a list of measured and predicted phases of these elements, in the same method. Most of those were relaxed by a learned potential and then loosely by DFT, which in a few left the potential's cell as it was.", "The formation energy leaves out zero-point energy, which matters with so much hydrogen.", "The cohesive energy is relative to free atoms, and not to free molecules.", "An organic compound can lie far above the hull and still keep, since its bonds change only over high barriers.", "The groups are judged by their atoms' distances, and leave out bonds to metals.", "A label such as C1 counts that element's sites, in the structure's order.", "The formation energy is relative to graphite, H₂ molecules, O₂ molecules, N₂ molecules and orthorhombic S₈.", "Our list of phases has no other structure of this formula, so none was compared.", "In a crystal of molecules, the gap in r²SCAN+rVV10 was typically 35 to 45% narrower than by G₀W₀ in our tests."], "values": {"formation_energy_eV_per_atom": -0.122, "energy_above_hull_meV_per_atom": 300, "cohesive_energy_eV_per_atom": 4.86, "band_gap_eV": 2.68, "gap_is_direct": true, "least_direct_gap_eV": 2.68, "density_g_per_cm3": 1.67, "volume_Å3_per_atom": 10.26, "magnetic_order": "none", "covalent_groups_of_non_metals_per_formula_unit": {"C11H10N4O3S2": 1}, "dimensions_of_bonding": 0, "is_polar": false, "nearest_neighbours_Å": {"C–H": 1.08, "C–N": 1.16, "C–C": 1.37, "O–S": 1.43, "C–O": 1.49, "C–S": 1.72}, "neighbours": {"C1 and C11": "3 H at 1.09 Å and 1 C at 1.51 to 1.52 Å", "C2": "1 O at 1.49 Å and 3 C (2 at 1.51 and 1 at 1.52 Å)", "C3": "1 N at 1.16 Å and 1 C at 1.40 Å (N–C–C 179°)", "C4": "1 N at 1.31 Å and 2 C at 1.40 and 1.51 Å", "C5": "3 C (2 at 1.40 and 1 at 1.42 Å)", "C6": "2 N at 1.34 and 1.40 Å and 1 C at 1.40 Å", "C7": "1 N at 1.33 Å, 1 C at 1.42 Å (N–C–C 113°) and 1 S at 1.72 Å", "C8": "2 C at 1.37 and 1.40 Å (121° apart) and 1 S at 1.75 Å", "C9": "3 H at 1.09 Å and 1 S at 1.80 Å", "C10": "1 H at 1.08 Å, 1 N at 1.34 Å and 1 C at 1.37 Å (N–C–C 115°)", "H1, H2, H3, H4, H5, H6, H7, H8, H9 and H10": "1 C at 1.08 to 1.09 Å", "O1 and O3": "1 S at 1.43 to 1.44 Å", "O2": "1 C at 1.49 Å and 1 S at 1.59 Å (C–O–S 113°)", "N1": "1 C at 1.16 Å", "N2": "2 C at 1.31 and 1.34 Å (115° apart)", "N3": "2 C at 1.34 and 1.40 Å and 1 N at 1.35 Å", "N4": "1 C at 1.33 Å and 1 N at 1.35 Å (C–N–N 104°)", "S1": "2 C at 1.72 and 1.80 Å (100° apart)", "S2": "3 O (1 at 1.43, 1 at 1.44 and 1 at 1.59 Å) and 1 C at 1.75 Å"}, "lowest_mixture_of_other_formulas": [{"formula": "C", "share_of_atoms": 0.343}, {"formula": "NH4CH2O2N", "space_group": "Ibam", "share_of_atoms": 0.262, "formation_energy_eV_per_atom": -0.731, "structure_is_from": "the Materials Project"}, {"formula": "(NH4)2SO4", "space_group": "Pna2_1", "share_of_atoms": 0.196, "formation_energy_eV_per_atom": -0.92, "structure_is_from": "the Materials Project"}, {"formula": "(NH4)2S5", "space_group": "P2_1/c", "share_of_atoms": 0.161, "formation_energy_eV_per_atom": -0.3, "structure_is_from": "the Materials Project"}, {"formula": "N2", "space_group": "P4_2/mnm", "share_of_atoms": 0.038, "formation_energy_eV_per_atom": -0.047, "structure_is_from": "the Materials Project"}], "energy_above_that_mixture_meV_per_atom": 300}, "structure": {"cell": {"a": 7.005, "b": 8.427, "c": 10.959, "alpha": 97.98, "beta": 101.82, "gamma": 99.01}, "sites": [["C", "2i", 0.0127, 0.4141, 0.152], ["C", "2i", 0.2027, 0.355, 0.1406], ["C", "2i", 0.2182, 0.1664, 0.6089], ["C", "2i", 0.2362, 0.2202, 0.2155], ["C", "2i", 0.2395, 0.0615, 0.504], ["C", "2i", 0.2457, 0.098, 0.3844], ["C", "2i", 0.2598, 0.8952, 0.4959], ["C", "2i", 0.2735, 0.0817, 0.1441], ["C", "2i", 0.2716, 0.5889, 0.5384], ["C", "2i", 0.2898, 0.9436, 0.1944], ["C", "2i", 0.3832, 0.4917, 0.1707], ["H", "2i", 0.0245, 0.4625, 0.2513], ["H", "2i", 0.0074, 0.4867, 0.9005], ["H", "2i", 0.1153, 0.6857, 0.8807], ["H", "2i", 0.1492, 0.5451, 0.4557], ["H", "2i", 0.264, 0.5075, 0.6069], ["H", "2i", 0.3163, 0.8304, 0.1477], ["H", "2i", 0.3646, 0.5723, 0.1012], ["H", "2i", 0.3977, 0.5622, 0.2646], ["H", "2i", 0.4128, 0.5961, 0.5106], ["H", "2i", 0.5193, 0.4452, 0.1677], ["O", "2i", 0.1662, -0.0008, 0.8919], ["O", "2i", 0.1717, 0.2713, 0.0069], ["O", "2i", 0.4879, 0.182, 0.9914], ["N", "2i", 0.2006, 0.2526, 0.6965], ["N", "2i", 0.2271, 0.2323, 0.3347], ["N", "2i", 0.2718, 0.9535, 0.3148], ["N", "2i", 0.2806, 0.8307, 0.3822], ["S", "2i", 0.2522, 0.7859, 0.6171], ["S", "2i", 0.285, 0.1226, 0.9933]], "relaxed_in": "r²SCAN+rVV10", "before_relaxation": {"source": "a measured one from the Crystallography Open Database", "space_group": "P-1", "cell": {"a": 7.15, "b": 8.573, "c": 11.171, "alpha": 98.32, "beta": 98.95, "gamma": 98.42}, "sites": [["C", "2i", 0.0077, 0.4154, 0.1545], ["C", "2i", 0.1972, 0.3609, 0.1418], ["C", "2i", 0.2129, 0.1799, 0.6012], ["C", "2i", 0.2294, 0.2279, 0.2142], ["C", "2i", 0.2368, 0.0744, 0.4971], ["C", "2i", 0.2396, 0.1086, 0.3806], ["C", "2i", 0.2632, 0.9133, 0.4903], ["C", "2i", 0.2701, 0.0928, 0.1433], ["C", "2i", 0.2797, 0.6131, 0.5368], ["C", "2i", 0.2898, 0.9585, 0.1932], ["C", "2i", 0.3687, 0.4951, 0.1688], ["H", "2i", 0.0103, 0.4592, 0.2389], ["H", "2i", 0.0117, 0.5043, 0.8956], ["H", "2i", 0.0953, 0.6743, 0.8719], ["H", "2i", 0.1759, 0.5789, 0.4679], ["H", "2i", 0.2713, 0.5395, 0.5936], ["H", "2i", 0.3147, 0.8661, 0.1483], ["H", "2i", 0.3504, 0.5683, 0.1124], ["H", "2i", 0.3816, 0.5507, 0.2515], ["H", "2i", 0.4, 0.616, 0.5086], ["H", "2i", 0.4829, 0.4514, 0.1598], ["O", "2i", 0.1683, 0.0121, 0.9009], ["O", "2i", 0.1757, 0.2792, 0.0118], ["O", "2i", 0.4773, 0.1837, 0.9872], ["N", "2i", 0.1934, 0.2659, 0.6855], ["N", "2i", 0.2176, 0.2416, 0.3315], ["N", "2i", 0.2706, 0.9693, 0.3112], ["N", "2i", 0.2855, 0.8485, 0.3788], ["S", "2i", 0.2643, 0.8087, 0.612], ["S", "2i", 0.2822, 0.1315, 0.9957]]}}, "measured": ["Measured at an unlisted temperature: a = 7.150 Å, b = 8.573 Å, c = 11.171 Å, α = 98.32°, β = 98.95° and γ = 98.42° (Tian and Wang, Acta Crystallographica E, 2005; COD 2205728). The relaxed volume is 6.6% smaller. In the measured cell, the relaxed fractional coordinates put every atom but H within 0.23 Å of its measured place, and every H within 0.34 Å. A measured place of H is often rough, above all where it was found with X-rays, which hardly see H and put it too near the atom that it is bonded to."], "notes_on_the_results": {"notes": ["DFT reaches this structure both by itself and after a learned potential has taken the relaxation's first steps. No distortion of lower symmetry was looked for, except any that an order of spins or orbitals brings, so the crystal may be unstable against one.", "Its volume ends 7% smaller than in the measured structure from which it began. The calculation leaves out thermal and zero-point expansion.", "The strongest bonds, judged by their lengths, form separate C₁₁H₁₀O₃N₄S₂ groups, and the shortest contact between those is H–H at 2.19 Å. Between atoms other than H it is C–O at 2.98 Å.", "No moments survive from a start with parallel spins.", "The band gap is direct, at Γ. The valence bands are as high at the zone-boundary point k = (0, 0, 0.5), to within 0.01 eV. The conduction bands are as low at a point near k = (0.11, −0.22, 0.11), to within 0.01 eV. Here k is in the reciprocal axes of the conventional cell."]}, "run_times": {"relaxation_and_ground_state": ["The learned potential PET-MAD, first guess at the structure, which DFT may not use (60 atoms): 36 s on 4 vCPUs (Intel Xeon).", "r²SCAN+rVV10 single point, 2 runs (60 atoms, 18 k-points, spin-polarised): 17 to 31 s each on 16 vCPUs.", "r²SCAN+rVV10 relaxation, 5 runs (60 atoms): from 12 s (18 k-points, 2 steps) to 42 s (18 k-points, 16 steps) on 16 vCPUs (AMD EPYC), summing to 2.0 min.", "r²SCAN+rVV10 single point with band energies, 2 runs (60 atoms, 18 k-points): 14 s (bands at 37 k-points) and 38 s (bands at 81 k-points) on 16 vCPUs (AMD EPYC).", "Together these used 62 vCPU-minutes."]}}